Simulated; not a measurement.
{"formula": "KCl2", "space_group": "C2/m", "property": "band gap", "method": {"name": "HSE06, without phonons or spin–orbit coupling, but for the values that name the coupling", "program": "dft", "known_error": "In our tests on 150 semiconductors to which it gave 1 to 4 eV, HSE06 missed the measured gap by 0.3 eV on average, and was up to about 1 eV too narrow in ionic ones."}, "notes": ["Coordinates of k are in the reciprocal axes of the conventional cell."], "structure": {"cell": {"a": 19.704, "b": 4.308, "c": 4.395, "beta": 95.1}, "sites": [["K", "4i", 0.1616, 0, 0.2083], ["Cl", "4i", 0.3206, 0, 0.2895], ["Cl", "4i", 0.4518, 0, 0.0891]], "relaxed_in": "r²SCAN+rVV10", "starting_structure": "a calculated one from the Open Quantum Materials Database"}, "values": {"band_gap_eV": 3.72, "gap_type": "direct", "valence_top_at": "zone-boundary point k = (1, 0, 0)", "conduction_bottom_at": "zone-boundary point k = (1, 0, 0)", "least_direct_gap_eV": 3.72, "band_gap_with_spin_orbit_eV": 3.71}, "ground_state": {"method": "r²SCAN+rVV10", "program": "dft", "energy_above_hull_meV_per_atom": 23, "band_gap_eV": 2.91, "magnetic_order": "none"}, "notes_on_the_results": {"notes": ["The gap with spin–orbit coupling is HSE06's, less the 0.01 eV that the coupling takes from the gap in r²SCAN on this structure."]}, "run_times": {"this_property": ["HSE06 single point with band energies (6 atoms, 64 k-points, bands at 4 k-points): 7 s on 16 vCPUs (AMD EPYC).", "r²SCAN single point, 2 runs (6 atoms): 7 s (60 k-points) and 11 s (243 k-points) on 4 vCPUs (Intel Xeon).", "r²SCAN single point with band energies, 3 runs (6 atoms, 60 k-points): from 9 s (bands at 111 k-points) to 11 s (bands at 15 k-points) on 4 vCPUs (Intel Xeon), summing to 29 s.", "r²SCAN+SOC single point with band energies (6 atoms, 60 k-points, with a search for the band edges over many further k-points): 12 s on 16 vCPUs (Intel Xeon).", "Together these used 8.2 vCPU-minutes.", "Of these, the runs added for a study of the band edges with spin–orbit coupling (methods run: r²SCAN, r²SCAN+SOC) used 6.3 vCPU-minutes.", "A calculation may also rest on runs that weren't added for it."]}}